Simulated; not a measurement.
{"formula": "La3Fe2", "space_group": "C2/m", "property": "magnetic ground state among collinear orders", "method": {"name": "r²SCAN", "program": "dft", "known_error": "On metals of V to Ni other than oxides and halides in our tests, it told rightly whether a magnet has a net moment or is an antiferromagnet in 82 of 96, made strong magnets' net moments 14% too large on average, and gave moments to 13 of 22 that have no magnetic order. Its competing phases and elements may have used any of our builds. Put on one zero, their energies agreed within 0.13 meV per atom in nine of ten, but about one magnetic run in fifty ended in another state."}, "notes": ["The moments are spins alone, and a site's is that within a sphere whose radius is about 0.4 of its atom's shortest bond.", "A label such as La1 counts that element's sites, in the structure's order.", "r²SCAN puts the magnetic metals Cr, Fe and Co too low in energy beside many of their compounds, so one that has been made can seem unstable, most of all where that element is among its competing phases.", "Plain r²SCAN's moments in the antiferromagnetic metals that we tested were about right where the measured ones are large, but 1 to 2 μB too high where those are about 2 μB or less. Plain r²SCAN also gives moments, small or large, to many metals that have no magnetic order."], "caution": "Some of these results are doubtful; see the notes after them.", "structure": {"cell": {"a": 14.143, "b": 4.064, "c": 10.519, "beta": 112.18}, "sites": [["La", "4i", 0.1128, 0, 0.172], ["La", "4i", 0.3659, 0, 0.1284], ["La", "4i", 0.3644, 0, 0.501], ["Fe", "4i", 0.0388, 0, 0.6296], ["Fe", "4i", 0.2207, 0, 0.7334]], "relaxed_in": "r²SCAN", "starting_structure": "a guess, made by putting other elements into a known structure and scaling its cell"}, "values": {"magnetic_order": "antiferromagnetic", "kind_of_order_is_decided_in_this_method": true, "net_moment_μB_per_formula_unit": 0.0, "site_moments_μB": {"La1": [0.11, -0.11], "La2": [0.32, -0.32], "La3": [0.29, -0.29], "Fe1": [2.73, -2.73], "Fe2": [2.49, -2.49]}, "list_of_orders": [{"order": "the ground state's order (spins opposed in none of the Fe1–Fe2 pairs at 2.35 Å, none of the Fe1–Fe1 pairs at 2.54 Å, none at 4.04 Å, all of the Fe1–Fe2 pairs at 5.44 Å and none of the Fe2–Fe2 pairs at 5.83 Å)", "energy_meV_per_magnetic_atom": -6.8}, {"order": "spins opposed in none of the Fe1–Fe2 pairs at 2.35 Å, none of the Fe1–Fe1 pairs at 2.54 Å, none at 4.04 Å, all of the Fe1–Fe2 pairs at 5.44 Å and all of the Fe2–Fe2 pairs at 5.83 Å", "energy_meV_per_magnetic_atom": -4.0}, {"order": "parallel spins", "energy_meV_per_magnetic_atom": 0}, {"order": "spins opposed in all of the Fe1–Fe2 pairs at 2.35 Å, none of the Fe1–Fe1 pairs at 2.54 Å, none at 4.04 Å, all of the Fe1–Fe2 pairs at 5.44 Å and none of the Fe2–Fe2 pairs at 5.83 Å", "energy_meV_per_magnetic_atom": 180}]}, "ground_state": {"method": "r²SCAN", "program": "dft", "energy_above_hull_meV_per_atom": 214}, "notes_on_the_results": {"notes": ["By their coarse meshes of k-points, the list's energies can be several meV off.", "Spins are parallel out to 4.78 Å, and opposed in all of the Fe1–Fe2 pairs at 5.41 Å and in all of the Fe2–Fe2 pairs at 5.66 Å.", "This is the lowest state found from 24 collinear starts. The list's distances and energies, per Fe, are from rougher runs with fewer k-points, on the structure relaxed from parallel spins. With the two compared states relaxed and with the full k-points, this state lies 10.9 meV per Fe below parallel spins. The list leaves out further states, from +9.1 up."]}}